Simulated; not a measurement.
{"formula": "Ru2B3", "space_group": "P6_3/mmc", "property": "dilute substitutional solute", "of": {"solute": "Ta", "on_the_site_of": "Ru"}, "method": {"name": "r²SCAN supercell, relaxed in a fixed cell and corrected for its strain", "program": "dft", "known_error": "In pure non-magnetic metals, plain r²SCAN missed 22 measured heats of solution by 0.13 eV on average and up to 0.5, 32 changes of volume by 0.6 Å³ and up to 3.8, with transition metals' the worst, and 18 bindings with a vacancy by 0.07 eV and up to 0.2, and all three heats at saturation were 0.3 to 0.7 eV too high; no compound was checked."}, "notes": ["One atom of Ta took the place of one of Ru in a supercell of 90 atoms that repeats every 8.7 Å, and the atoms were relaxed in the fixed cell.", "No site between the atoms was calculated. Each relaxation kept its starting symmetry, so a lower form with less would have been missed. Zero-point motion and the entropy of vibrations are left out."], "values": {"replaces": "Ru", "heat_of_solution_from_its_element_eV": -0.46, "chemical_potential_of_the_replaced_atom_for_that_heat_from_its_element_eV": -0.76, "heat_of_solution_at_saturation_eV": 1.51, "change_of_volume_Å3_per_solute_atom": 4.4}, "structure": {"cell": {"a": 2.91, "c": 12.758}, "sites": [["Ru", "4f", "1/3", "2/3", 0.6399], ["B", "2c", "1/3", "2/3", 0.25], ["B", "4f", "1/3", "2/3", 0.0309]], "relaxed_in": "r²SCAN", "starting_structure": "a measured one from the Crystallography Open Database"}, "ground_state": {"method": "r²SCAN", "program": "dft", "energy_above_hull_meV_per_atom": 0, "magnetic_order": "none"}, "notes_on_the_results": {"notes": ["Its heat of solution on Ru is −0.46 eV, counted from bcc Ta (space group Im-3m), so dissolving it gives off heat. That is for the growth of the host that favours the solute most, with a chemical potential, counted from the element at 0 K, of −0.76 eV for Ru, in equilibrium with solid RuB₂ from the Materials Project. At saturation the heat on Ru is 1.51 eV, with chemical potentials, counted from the elements at 0 K, of −1.55 eV for Ta and −0.35 eV for Ru, in equilibrium with solid RuB (structure by analogy) and solid Ta₅B₁₂ from our own calculations. That heat depends on how stable solid RuB and solid Ta₅B₁₂ really are, for which only a predicted structure was used. The higher that is, the less dissolves there. The other elements' sites weren't calculated, and may be cheaper.", "Relaxing moves the nearest atoms: 7 B by between 0.05 Å inwards and 0.10 Å outwards. By the cell's stress and the host's bulk modulus, each atom of Ta would swell the crystal by 4.4 Å³, or 47% of a mean atom's volume. For the fixed cell's strain, 0.02 eV has been taken off its energy there. The Ta has next to no moment."]}, "run_times": {"this_property": ["Choice of a supercell: 2 s on 16 vCPUs (AMD EPYC).", "r²SCAN single point, 3 runs (10 atoms, 2,205 k-points): 12 to 17 s each on 4 vCPUs (AMD EPYC), summing to 42 s.", "r²SCAN single point, 2 runs (90 atoms): 75 s (3×3×3 k-mesh, spin-polarised) and 2.7 min (245 k-points) on 16 vCPUs (AMD EPYC).", "r²SCAN relaxation in a fixed cell, 2 runs (90 atoms, 3×3×3 k-mesh): 53 s (5 steps) and 56 s (6 steps) on 16 vCPUs (AMD EPYC).", "Together these used 96 vCPU-minutes.", "Its runs, timed or not, include those on the perfect crystal, but not any shared ones behind its elements' energies and its competing phases."]}}